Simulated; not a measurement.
{"formula": "Li3ReH8", "space_group": "I-42m", "property": "spin–orbit splittings at the band edges", "method": {"name": "r²SCAN with spin–orbit coupling", "program": "dft", "known_error": "In our tests on 11 semiconductors with no atom heavier than tellurium, r²SCAN's split-off energies were typically 5% under the measured ones (in Carrier and Wei, arXiv:cond-mat/0403409), while its gaps are usually too narrow, and its spin splittings have had only one test against measurement (Sakano et al., arXiv:1205.3005)."}, "notes": ["The bands, and so the gap, were made self-consistent with spin–orbit coupling, with no atom moved.", "Coordinates of k are in the reciprocal axes of the conventional cell.", "The remaining notes are on the crystal's structure and ground state.", "The crystal lies 19 meV per atom above another structure of this formula, one built by analogy with a form of Na₃ReH₈, in space group Cm.", "The gap in r²SCAN is typically 20 to 30% too narrow, by our tests."], "values": {"r²SCAN_gap_without_the_coupling_eV": 3.15, "r²SCAN_gap_with_the_coupling_eV": 3.13, "valence_top_at": "zone-boundary point k = (0.5, 0.5, 0.5)", "conduction_bottom_at": "near k = (0.48, 0.46, 0.49)", "valence_spin_splitting_meV": 0, "conduction_spin_splitting_meV": 38}, "structure": {"cell": {"a": 4.965, "c": 7.432}, "sites": [["Li", "2a", 0, 0, 0], ["Li", "4d", 0, 0.5, 0.25], ["Re", "2b", 0, 0, 0.5], ["H", "8i", 0.1379, 0.1379, 0.3141], ["H", "8i", 0.2339, 0.2339, 0.5632]], "relaxed_in": "r²SCAN", "starting_structure": "a calculated one from the Alexandria database"}, "ground_state": {"method": "r²SCAN", "program": "dft", "energy_above_hull_meV_per_atom": 19, "magnetic_order": "none"}, "notes_on_the_results": {"notes": ["Without the coupling, neither edge is a threefold level that lies clear of the other bands, so no split-off energy is given.", "Spins at the valence edge: the band's two branches lie within 1 meV of each other. The edge is a valley away from the k-points at which time reversal makes them meet, so it has no linear coefficient.", "Spins at the conduction edge: the band's two branches lie 38 meV apart. The edge is a valley away from the k-points at which time reversal makes them meet, so it has no linear coefficient. Of such points the band comes nearest to the edge at the zone-boundary point k = (0, 0, 1), 303 meV higher, near which its branches part by 2αk, with α of 0.55 eV Å across [0 0 1] and next to nothing along it."]}, "run_times": {"this_property": ["r²SCAN+SOC single point with band energies (12 atoms, 5×5×5 k-mesh, with a search for the band edges over many further k-points): 9 s on 16 vCPUs (Intel Xeon)."]}}